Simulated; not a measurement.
{"formula": "MgFe2O4", "space_group": "Imma", "property": "the optical frequencies, with the atoms that move in each", "method": {"name": "lattice dynamics at Γ, starting from the crystal as relaxed in optB86b-vdW", "program": "VASP 6.6.1", "run_in": "optB86b-vdW", "as_run": ["VASP calculated the vibrations at Γ from displacements in optB86b-vdW, for the relaxed crystal, in its magnetic order."], "in_general": "The harmonic frequencies at the zone centre of the primitive cell are calculated in the ground state's own method and magnetic order, for a metal or an insulator. They leave out the longitudinal shift, anharmonicity and the rest of the zone, so they can't show that a crystal is stable. Against 15 or more crystals' measurements, r²SCAN's and HSE06's highest frequency was typically 2 or 3% off, more if soft. Our DFT code gives the force constants, or VASP the forces on displaced atoms, from which our own scripts take them. The scripts impose the crystal's symmetry and the acoustic sum rule, and find the modes.", "caveats": ["The ground state's runs didn't search the filling of the open d or f shell, so a state of lower energy, perhaps with a gap, may have been missed.", "The real crystal is a cubic spinel that is mostly inverse, with Mg and Fe mixed on the octahedral sites. This is an ordered model of the wholly inverse one, in Imma, whose a and b axes lie at 45° to the cube's."]}, "notes": ["VASP calculated the vibrations at Γ from displacements in optB86b-vdW, for the relaxed crystal, in its magnetic order."], "values": {"lowest_optical_vibration_at_Γ_in_cm⁻¹": 111, "highest_vibration_at_Γ_without_the_longitudinal_shift_in_cm⁻¹": 620}, "structure": {"cell": {"a": 5.868, "b": 5.962, "c": 8.287}, "sites": [["Mg", "4a", 0, 0, 0], ["Fe", "4c", 0.25, 0.25, 0.25], ["Fe", "4e", 0, 0.25, 0.6219], ["O", "8h", 0, 0.0113, 0.2511], ["O", "8i", 0.2417, 0.25, 0.0143]], "relaxed_in": "optB86b-vdW", "starting_structure": "a guess, made by putting its elements into the structure of NiFe2O4 from the Materials Project"}, "notes_on_the_results": {"notes": ["Optical vibrations at Γ in cm⁻¹, each with the element that has the largest share of its kinetic energy: 111 (90% Fe), 134 (76% Fe), 177 (90% Fe), 179 (54% Mg), 200 (80% Fe), 201 (78% Fe), 203 (77% Fe), 208 (70% Fe), 228 (43% Fe), 252 (52% Mg), 260 (100% O), 261 (64% Fe), 270 (78% O), 295 (100% O), 303 (100% O), 317 (100% O), 335 (100% O), 356 (48% Fe), 356 (55% Fe), 372 (69% O), 389 (55% Mg), 391 (51% O), 399 (48% O), 406 (48% Fe), 429 (89% O), 432 (54% Mg), 444 (85% O), 444 (87% O), 462 (71% Mg), 469 (90% O), 481 (82% O), 519 (84% O), 525 (84% O), 526 (91% O), 528 (92% O), 532 (86% O), 537 (92% O), 606 (100% O), 620 (98% O).", "Each element's frequency in cm⁻¹, if one of its atoms moved in every primitive cell, all in step, with the other atoms held, as a root mean square over sites and directions: Mg 351, Fe 264 and O 422. The root mean square of all the frequencies at Γ, with the three acoustic ones as zero, is 373 cm⁻¹."]}, "run_times": {"this_calculation": ["VASP, optB86b-vdW forces in one displaced cell for Γ phonons, 15 runs (14 atoms, 576 k-points, spin-polarised): 12 to 66 min each on 16 vCPUs, summing to 9.1 h."]}}